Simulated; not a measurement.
{"formula": "La4Bi3", "space_group": "I-43d", "property": "electron–phonon coupling and superconductivity", "method": {"name": "An attempt at harmonic phonons and their coupling to the electrons by linear response in r²SCAN, without spin–orbit coupling, and then at the isotropic Eliashberg equations, with an assumed μ* of 0.13, the conventional value (arXiv:cond-mat/9604124), which we take at the phonons' root mean square energy", "program": "dft", "known_error": "In our tests on 39 superconductors it gave 0.3 to 5.5 times the measured transition temperature, and typically 1.3 times, on 20 its λ was typically 1.5 times the value inferred from experiment, and a few metals that hardly superconduct, or don't, got transitions of up to 12 K."}, "notes": ["Spin fluctuations are left out, and if they are strong here they would lower the transition, or remove it. Spin–orbit coupling is left out, which may matter with Bi.", "The second relaxation and the linear response have no dispersion forces."], "caution": "Some of these results are doubtful; see the notes after them.", "values": {"electron_phonon_coupling_lambda": null, "superconducting_temperature_K": null}, "structure": {"cell": {"a": 9.86}, "sites": [["La", "16c", 0.0707, 0.0707, 0.0707], ["Bi", "12a", 0.375, 0, 0.25]], "relaxed_in": "r²SCAN+rVV10", "starting_structure": "a calculated one from the Materials Project"}, "ground_state": {"method": "r²SCAN+rVV10", "program": "dft", "energy_above_hull_meV_per_atom": 16, "magnetic_order": "ferromagnetic"}, "notes_on_the_results": {"notes": ["No value is given. The ground state has moments, which a run in PBEsol didn't keep, and this calculation is of the crystal without them.", "The run's numbers follow all the same. They may be far off.", "The DFT code relaxed the crystal again in r²SCAN, where its volume is 0.7% larger. Linear response gave its harmonic phonons and their coupling to the electrons, on a mesh that stands for a supercell 17 Å wide. The electrons' smearing of 0.4 eV, with which the phonons were calculated, can hide a weak charge-density wave. For the sums over the Fermi surface, the phonons and their coupling were interpolated onto a much denser mesh.", "Coupling: λ = 0.75, with 1.33 states per eV per atom at r²SCAN's Fermi level. The density of states is averaged over much less than 0.1 eV, and a mean over that range differs from it. The phonons that couple have a logarithmic mean of 7.8 meV and a root mean square of 9.0 meV, so λ⟨ω²⟩ = 61 meV². That product goes inversely as the mass of the atoms that move, so it weighs light atoms most, and compares the strength of scattering only between crystals of like masses. The highest phonon is 14.8 meV.", "Phonons under 7.4 meV give half of λ. By wavevector, the 48% of the zone that couples most strongly gives half. The three lowest of the 42 branches give 15%. By the atoms that move, La gives 0.41 and Bi gives 0.34.", "Transition: the isotropic Eliashberg equations give 2.7 K with an assumed repulsion of μ* = 0.13 at the phonons' root mean square energy, 3.6 K with 0.10 and 2.0 K with 0.16. McMillan's formula gives 2.9 K, and Allen and Dynes's 3.0 K.", "The anisotropic equations, which let the gap vary over the Fermi surface as it can in a clean crystal, and follow the density of states away from the Fermi level, give 2.8 K. At a quarter of that temperature, the middle 90% of the states at the Fermi level have gaps of 0.37 to 0.48 meV, a spread of 25% of their mean.", "The coupling makes the electrons 1 + λ = 1.75 times as heavy, and with that their heat capacity over the temperature is γ = 38.43 mJ/(mol K²) per formula unit. The bands alone give a plasma energy of E = 2.0 eV and a Fermi speed of v = 0.20 × 10⁶ m/s, in the mean over directions. Without defects, the London penetration depth is then ħc√(1 + λ)/E = 133 nm. Mitrović's fit gives a superconducting gap of Δ = 0.428 meV for the isotropic transition, and so a coherence length of ħv/(πΔ(1 + λ)) = 54.7 nm.", "With an eighth of the points on the mesh for the Fermi surface, λ comes out 4% lower, and the transition 0.3 K lower. The full mesh's density of states is within 3% of the converged one. The phonons' own mesh wasn't refined.", "The remaining notes are on the crystal's structure and ground state.", "DFT often gives a metal weak moments that the real one lacks, so this one's may not be real."]}, "run_times": {"this_property": ["r²SCAN single point, 2 runs (14 atoms): 11 s (3×3×3 k-mesh) and 23 s (6×6×6 k-mesh) on 4 vCPUs (AMD EPYC).", "r²SCAN relaxation (14 atoms, 5×5×5 k-mesh, 3 steps): 8 s on 16 vCPUs (AMD EPYC).", "r²SCAN DFPT electron–phonon coupling with its ground state, Boltzmann resistivity and Eliashberg equations (14 atoms, 4×4×4 k-mesh, 2×2×2 q-mesh, 10×10×10 fine k- and q-mesh): 23 min on 60 vCPUs (AMD EPYC).", "Together these used 23 vCPU-hours."]}}